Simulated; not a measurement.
{"material": "amorphous Ge₃₇In₅Te₅₈", "family": "infrared chalcogenide glasses", "design": {"base": "Te", "second": "Ge", "second_percent": 37, "third": "In", "third_percent": 5, "fourth": null, "fourth_percent": 0}, "nominal_atomic_percent": {"Ge": 37.0, "In": 5.0, "Te": 58.0}, "method": "One cell of this glass, which learned potentials quenched from the melt and DFT then relaxed. One cell's values scatter about the glass's. The melts were cooled under a load, which was chosen to bring six trial glasses near their measured densities. So fast a quench leaves more disorder than a real glass has, and the composition may really crystallise or unmix. VASP then calculated the cells in r²SCAN+rVV10 at one k-point, without spin. A cell counts as relaxed if no force is over 0.15 eV/Å. A learned potential proposes how the ions follow a strain or a field, and directions in which it slides are pinned. That can leave one cell's modulus a fifth too high. The moduli are Voigt's averages, an upper bound. Neighbours are counted within 0.4 Å of the sum of their covalent radii but not across four-membered rings, and their means are over the atoms. The mean bond length averages each kind of bond's median. The formation energy is from the elements' crystals and molecules, whose runs had their own cutoff and k-meshes, with no correction. The electrons' responses are plain r²SCAN's. The spectrum is of independent electrons on a finer mesh, with the empty bands raised by HSE06's shift. Tauc's line is fitted where α is 100,000 to 400,000 per cm. The index is at 1550 nm, from that spectrum alone. The index leaves out the defects' absorption, below the Tauc gap or under 0.25 eV in r²SCAN. A nearly gapless cell's index can be a fifth from the others'.", "check_against_measurements": {"summary": "Against measurements on chalcogenide films and glasses, this method's mean error, and its root-mean-square error in a change, were: density 3% low and 4% (32 cases, and 1 with no value); Young's modulus 14% low and 20% (32 cases); index 7% high and 11% (18 cases); dielectric constant κ 4% high and 24% (8 cases, and 2 with no value); Tauc gap 22% low and 29% (27 cases). Over amorphous materials of all sorts, they were 1% high and 2% for 50 bond lengths, and 1% high and 13% for 53 coordination numbers. Between like materials the Tauc gap did no better than predicting no change. There were too few cases to judge dielectric constant κ. No formation energy or thermal conductivity was compared.", "properties": {"density": {"bar": "met", "least_change_taken_as_resolved": "10%"}, "Young's modulus": {"bar": "missed, with an error in a change of 20%, against a bar of 13% and 44% for predicting no change", "least_change_taken_as_resolved": "22%"}, "refractive index": {"bar": "missed, with an error in a change of 11%, against a bar of 3.5% and 22% for predicting no change", "least_change_taken_as_resolved": "13%"}, "mean bond length": {"bar": "missed, with an error in a change of 2.7% among films, against a bar of 2% and 22% for predicting no change", "least_change_taken_as_resolved": "4%"}, "mean coordination number": {"bar": "missed, with an error in a change of 13% (15% among films), against a bar of 10% and 69% for predicting no change", "least_change_taken_as_resolved": "17%"}}, "failed": {"Tauc gap, between like materials": "an error in a change of 29%, against a bar of 9% and 24% for predicting no change"}}, "atoms_in_the_cell": {"Ge": 37, "In": 6, "Te": 58}, "density_g_per_cm3": 5.542, "youngs_modulus_gpa": 27.559, "mean_coordination": 2.891, "mean_bond_length_angstrom": 2.75, "formation_energy_ev_per_atom": -0.006, "refractive_index": 4.404, "tauc_gap_ev": 0.498, "bulk_modulus_gpa": 20.647, "shear_modulus_gpa": 10.786, "hse06_gap_between_levels_at_gamma_ev": 0.415, "failures": ["It gave no response to a field. Its gap in r²SCAN is under 0.25 eV, which is too narrow for a finite field."], "structure_from_the_learned_potential": {"cubic_cell_side_angstrom": 14.668, "positions_angstrom": {"Ge": [[7.972, 3.981, 7.985], [8.606, 3.794, 10.408], [5.54, 8.44, 11.191], [14.118, 11.685, 9.275], [13.731, 1.434, 7.587], [13.67, 14.117, 12.871], [6.535, 1.054, 6.552], [8.986, 7.754, 2.648], [9.09, 8.253, 11.625], [2.506, 9.134, 4.571], [11.412, 13.634, 1.262], [2.669, 7.414, 6.537], [2.998, 0.975, 12.376], [14.317, 6.788, 12.611], [1.857, 14.51, 10.515], [10.59, 11.436, 8.648], [10.885, 4.551, 3.612], [9.545, 13.472, 4.863], [14.239, 1.878, 2.378], [8.122, 6.282, 13.091], [12.775, 11.889, 5.615], [5.629, 6.732, 9.25], [9.151, 9.654, 5.678], [1.893, 4.243, 14.071], [10.568, 7.692, 6.426], [14.608, 5.098, 8.296], [8.756, 4.698, 0.349], [3.41, 1.472, 1.444], [1.031, 12.486, 2.913], [8.435, 3.726, 4.499], [3.935, 10.934, 8.283], [5.935, 1.52, 10.445], [7.064, 0.327, 2.713], [11.034, 11.922, 12.787], [0.579, 3.808, 10.614], [1.797, 8.68, 10.297], [0.924, 4.421, 4.996]], "In": [[9.494, 0.914, 13.233], [4.304, 13.497, 0.887], [1.081, 7.786, 0.905], [11.352, 5.953, 9.723], [3.317, 5.624, 2.662], [7.078, 9.985, 14.433]], "Te": [[12.025, 1.216, 14.435], [3.787, 10.322, 11.255], [10.586, 4.423, 11.945], [1.329, 1.311, 14.387], [2.972, 13.552, 4.344], [1.876, 12.073, 0.529], [6.973, 13.358, 5.004], [5.718, 7.496, 13.763], [13.552, 14.011, 3.253], [7.884, 5.832, 6.169], [14.61, 6.767, 6.031], [0.125, 13.473, 7.327], [12.96, 3.051, 4.504], [2.891, 6.384, 9.308], [11.366, 7.306, 3.812], [11.257, 4.751, 0.992], [9.132, 2.018, 6.736], [5.124, 14.319, 12.951], [7.657, 2.344, 0.107], [13.057, 11.893, 14.431], [14.315, 1.298, 10.354], [8.979, 12.893, 14.069], [5.505, 3.233, 8.247], [13.674, 7.533, 10.19], [11.804, 13.559, 10.934], [12.29, 9.71, 7.326], [9.024, 7.41, 9.172], [0.588, 5.195, 1.989], [13.315, 8.358, 14.382], [7.193, 8.9, 4.122], [13.891, 4.245, 12.942], [5.851, 13.953, 8.948], [2.009, 1.816, 3.652], [0.164, 10.206, 3.868], [1.403, 10.021, 7.964], [2.219, 6.993, 13.023], [5.943, 2.387, 4.127], [3.128, 3.425, 11.454], [6.535, 4.688, 11.653], [3.523, 8.465, 2.137], [3.051, 14.117, 8.21], [7.414, 5.675, 2.369], [11.325, 9.62, 11.558], [1.366, 2.887, 7.312], [7.428, 10.313, 11.537], [1.006, 12.3, 11.461], [5.225, 8.681, 7.342], [12.089, 4.159, 7.775], [11.056, 13.689, 6.982], [8.122, 10.932, 7.643], [4.499, 3.86, 0.782], [8.705, 1.15, 10.462], [10.454, 11.224, 3.865], [9.62, 8.899, 0.431], [9.749, 0.774, 3.168], [6.179, 11.621, 1.796], [3.784, 5.228, 5.359], [4.165, 11.074, 5.201]]}}, "structure_relaxed_by_dft": {"cubic_cell_side_angstrom": 14.781, "positions_angstrom": {"Ge": [[8.007, 4.039, 8.05], [8.683, 3.931, 10.471], [5.573, 8.495, 11.331], [14.215, 11.71, 9.26], [13.72, 1.311, 7.769], [13.776, 14.232, 12.964], [6.504, 1.16, 6.579], [8.974, 7.804, 2.634], [9.16, 8.35, 11.774], [2.469, 9.198, 4.606], [11.451, 13.745, 1.253], [2.733, 7.392, 6.569], [3.007, 0.839, 12.573], [14.535, 6.8, 12.647], [1.849, 14.526, 10.681], [10.539, 11.516, 8.693], [10.975, 4.518, 3.549], [9.601, 13.58, 4.87], [14.335, 1.864, 2.323], [8.216, 6.373, 13.219], [12.801, 12.003, 5.642], [5.665, 6.781, 9.311], [9.19, 9.732, 5.666], [1.863, 4.244, 14.264], [10.597, 7.791, 6.529], [14.744, 5.093, 8.274], [8.741, 4.693, 0.314], [3.414, 1.504, 1.423], [1.047, 12.547, 2.876], [8.635, 3.841, 4.635], [3.995, 11.08, 8.236], [6.005, 1.506, 10.633], [7.113, 0.397, 2.739], [11.158, 11.997, 12.897], [0.729, 3.835, 10.725], [1.848, 8.752, 10.383], [0.9, 4.352, 5.01]], "In": [[9.539, 0.913, 13.324], [4.398, 13.634, 1.033], [1.251, 7.862, 0.79], [11.526, 6.054, 9.828], [3.292, 5.635, 2.678], [7.133, 10.087, 14.615]], "Te": [[12.06, 1.206, 14.542], [3.846, 10.41, 11.271], [10.614, 4.601, 12.079], [1.289, 1.264, 14.542], [3.005, 13.614, 4.342], [2.016, 12.123, 0.539], [7.016, 13.511, 5.064], [5.776, 7.599, 13.927], [13.677, 14.108, 3.205], [7.917, 5.886, 6.199], [0.058, 6.812, 6.077], [0.117, 13.581, 7.379], [12.924, 2.991, 4.485], [2.858, 6.431, 9.232], [11.325, 7.202, 3.908], [11.256, 4.817, 0.951], [9.161, 2.074, 6.735], [5.184, 14.335, 13.12], [7.648, 2.307, 0.106], [13.15, 12.051, 14.607], [14.456, 1.32, 10.484], [9.056, 12.976, 14.113], [5.551, 3.336, 8.462], [13.856, 7.61, 10.24], [11.904, 13.65, 11.041], [12.285, 9.832, 7.363], [9.138, 7.524, 9.313], [0.56, 5.295, 1.914], [13.661, 8.578, 14.327], [7.205, 8.942, 4.137], [14.002, 4.244, 12.971], [5.898, 14.018, 9.168], [2.005, 1.808, 3.642], [0.137, 10.264, 3.825], [1.44, 10.122, 8.031], [2.373, 6.895, 13.054], [6.267, 2.657, 4.101], [3.243, 3.278, 11.674], [6.6, 4.881, 11.701], [3.635, 8.485, 2.234], [3.154, 14.205, 8.405], [7.454, 5.688, 2.362], [11.427, 9.647, 11.758], [1.215, 2.777, 7.308], [7.473, 10.36, 11.678], [0.884, 12.305, 11.524], [5.162, 8.66, 7.267], [12.147, 4.324, 7.779], [11.065, 13.796, 7.033], [8.085, 11.034, 7.583], [4.486, 3.94, 0.753], [8.814, 1.263, 10.549], [10.514, 11.305, 3.856], [9.713, 9.02, 0.492], [9.784, 0.795, 3.168], [6.325, 11.754, 1.907], [3.73, 5.186, 5.411], [4.17, 11.123, 5.215]]}}, "run_times": ["melt and quench on a learned NEP in LAMMPS, and an anneal on PET-MAD-S 1.6, 6 runs (99 to 101 atoms): 1,002 to 1,349 s each on 4 vCPUs (AMD EPYC, Intel Xeon).", "r²SCAN+rVV10 relaxation in VASP, 6 runs (99 to 101 atoms): 823 to 1,856 s each on 16 vCPUs (AMD EPYC, Intel Xeon).", "r²SCAN response to a field in VASP (99 atoms): 4,479 s on 16 vCPUs (AMD EPYC).", "r²SCAN+rVV10 force constants in VASP (99 atoms): 1,533 s on 16 vCPUs (AMD EPYC).", "r²SCAN+rVV10 elastic constants in VASP, 6 runs (99 to 101 atoms): 830 to 6,635 s each on 16 vCPUs (AMD EPYC, Intel Xeon).", "HSE06 levels in VASP, 4 runs (99 to 101 atoms): 170 to 308 s each on 16 vCPUs (AMD EPYC).", "r²SCAN optical spectrum in VASP, 4 runs (99 to 101 atoms): 571 to 1,058 s each on 16 vCPUs (AMD EPYC, Intel Xeon).", "r²SCAN response to a field in VASP, with no result, 3 runs: 61 to 121 s each on 16 vCPUs (AMD EPYC, Intel Xeon)."]}